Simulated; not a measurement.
{"material": "RbAgF3", "space_group": "I4/mcm (140)", "method": "Plane-wave PAW DFT in our DFT code, on a perfect, fully ordered crystal, which may really be disordered, or stable only at another pressure or temperature. The main method, r²SCAN, relaxed it at 0 K within its space group, and searched its primitive cell for a lower electronic or magnetic state. Its Fermi surface is in r²SCAN, PBEsol, LAK (the meta-GGA of Lebeda, Aschebrock and Kümmel), HSE06 and r²SCAN with spin–orbit coupling, all from that structure and any moments, with no further search. Spin–orbit coupling is left out unless it's named. The interpolated bands were cut into sheets at a row of energies, for a thermal mean at 295 K, and Chambers's formula was summed over the electrons' semiclassical orbits on them, without magnetic breakdown. Except in any section on phonons, the scattering isn't calculated. Every state is assumed to have either the same mean free path λ or the same relaxation time, whose size then cancels from the weak-field Hall coefficient.", "definitions": "The Hall tensor R is that of E = (R B) × J, and is negative for electrons. Its mean is a third of its trace. The Hall density is 1/|eR|, from that mean, and counts the carriers only for a single round pocket. ρλ is the resistivity times an equal path, and its mean is that of the mean conductivity. The Hall mobility is the size of the mean R over the mean resistivity, so in an anisotropic metal it mixes directions. It's left out where the anisotropy is extreme, or puts it above the mobility for every choice of axes. The ballistic conductance is per area of the named plane. x lies along a, y in the plane of a and b, and z at right angles to both.", "tests": "Our tests, as shares of a Hall tensor's largest component (or of 0.5e-10 m³/C, if that is more), for assumed scattering: in the main method, finer meshes and sheets moved about 4,000 metals' tensors at 0 K by a median 0.3%, about one in 100 by over 10%, and the worst by 56%. Our own sum over the triangles stands in for the orbits where the usual sheets failed, where ρλ differs over tenfold between directions, or where the tensors at 0 and 295 K lie very far apart. In PBEsol, VASP with BoltzTraP2 repeated 131 cells of up to 8 atoms within a median 2.5% for equal paths and 5% for equal times, though a tenth were over about 20% off, and the worst 73%. The finer settings moved the mean transverse magnetoresistance at 100 T nm by a median 0.3% of itself and up to 20%, where it's over 0.001%. HSE06's k-mesh is twice as coarse as the others', and neither it nor the phonons' meshes were tested.", "lab_check": "Our Hall coefficients missed their lab check, which was fixed beforehand for equal paths. In 15 nonmagnetic compounds at room temperature, two of them silicides and none an aluminide, the main method's differed from the measured ones by a median 59%, with one sign wrong, and 5 of 14 elements' signs were wrong too. For equal times the compounds' differed by 57%, with no sign wrong. With the phonons' own scattering they differed by 39%, with no sign wrong, in the 14 that gave a value. Most of the measurements are of films or were read off figures, and three doubtful ones were left out. Other studies of three of our worst misses, which we looked for only afterwards, differ from those used by up to tenfold and lie nearer to ours, so these figures may overstate our errors up to twofold.", "doubts": ["Some of these results are doubtful; see the notes after them."], "with_the_phonons'_scattering": "Its phonons weren't calculated, so its stability is unchecked too.", "Hall_coefficient_at_295_K_for_assumed_scattering_1e-10_m3_C": {"r²SCAN": {"equal_mean_free_paths": {"field along a": -6.5, "field along c": 3.13, "mean": -3.29}, "equal_relaxation_times": {"field along a": 1.84, "field along c": 8.03, "mean": 3.9}}, "PBEsol": {"equal_mean_free_paths": {"field along a": -5.92, "field along c": 3.04, "mean": -2.93}, "equal_relaxation_times": {"field along a": 2.27, "field along c": 7.92, "mean": 4.16}}, "LAK": {"equal_mean_free_paths": {"field along a": -6.72, "field along c": 3.23, "mean": -3.41}, "equal_relaxation_times": {"field along a": 1.64, "field along c": 8.16, "mean": 3.81}}, "HSE06": {"equal_mean_free_paths": {"field along a": -9.38, "field along c": 8.6, "mean": -3.39}, "equal_relaxation_times": {"field along a": -0.56, "field along c": 12.8, "mean": 3.88}}, "r²SCAN with spin–orbit coupling": {"equal_mean_free_paths": {"field along a": -6.47, "field along c": 3.14, "mean": -3.27}, "equal_relaxation_times": {"field along a": 1.84, "field along c": 8.01, "mean": 3.89}}}, "its_mean_for_equal_paths": {"sign": "All 5 methods with a value have it negative, though they share that assumption.", "range_across_methods_1e-10_m3_C": 0.48, "as_percent_of_their_mean_size": 15.0, "equal_times_give_the_opposite_sign_in": ["r²SCAN", "PBEsol", "LAK", "HSE06", "r²SCAN with spin–orbit coupling"]}, "by_band_in_r²SCAN_for_equal_paths": {"about": "The bands near the Fermi level, upwards in energy, but for those with next to no part. Two that a screw axis sticks together on a face of the zone count as one.", "bands": [{"percent_of_the_conductivity": 34.8, "part_of_the_mean_Hall_coefficient_1e-10_m3_C": 6.99}, {"percent_of_the_conductivity": 65.2, "part_of_the_mean_Hall_coefficient_1e-10_m3_C": -10.3}]}, "magnetoresistance": {"about": "The rise of the resistivity in a field, in % and to no finer than 0.001, for equal paths. It depends only on the field times the path. A mean is over fields and currents along x, y and z. These values have no lab check.", "transverse_mean": {"r²SCAN": {"100 T nm": 1.3, "1000 T nm": 40.0}, "PBEsol": {"100 T nm": 1.3, "1000 T nm": 39.0}, "LAK": {"100 T nm": 1.3, "1000 T nm": 40.0}, "HSE06": {"100 T nm": 1.0, "1000 T nm": 38.0}, "r²SCAN with spin–orbit coupling": {"100 T nm": 1.3, "1000 T nm": 40.0}}, "longitudinal_mean": {"r²SCAN": {"100 T nm": 0.64, "1000 T nm": 13.0}, "PBEsol": {"100 T nm": 0.68, "1000 T nm": 14.0}, "LAK": {"100 T nm": 0.63, "1000 T nm": 13.0}, "HSE06": {"100 T nm": 0.52, "1000 T nm": 11.0}, "r²SCAN with spin–orbit coupling": {"100 T nm": 0.64, "1000 T nm": 13.0}}, "in_r²SCAN_at_100_T_nm": {"field along x": {"current along x": 0.76, "current along y": 1.5, "current along z": 1.7}, "field along y": {"current along x": 1.5, "current along y": 0.76, "current along z": 1.7}, "field along z": {"current along x": 0.65, "current along y": 0.65, "current along z": 0.4}}}, "Fermi_surface": {"r²SCAN": {"rho_lambda_1e-16_ohm_m2": {"along a": 43.1, "along c": 22.8, "mean": 33.2}, "mean_speed_1e5_m_s": 4.52, "ballistic_conductance_1e15_S_m2": {"(001)": 0.269, "(100)": 0.192, "(110)": 0.177, "(101)": 0.23, "(111)": 0.216}}, "PBEsol": {"rho_lambda_1e-16_ohm_m2": {"along a": 41.9, "along c": 22.4, "mean": 32.5}, "mean_speed_1e5_m_s": 4.61, "ballistic_conductance_1e15_S_m2": {"(001)": 0.273, "(100)": 0.197, "(110)": 0.181, "(101)": 0.235, "(111)": 0.221}}, "LAK": {"rho_lambda_1e-16_ohm_m2": {"along a": 43.8, "along c": 22.9, "mean": 33.6}, "mean_speed_1e5_m_s": 4.41, "ballistic_conductance_1e15_S_m2": {"(001)": 0.266, "(100)": 0.189, "(110)": 0.175, "(101)": 0.228, "(111)": 0.214}}, "HSE06": {"rho_lambda_1e-16_ohm_m2": {"along a": 53.0, "along c": 22.0, "mean": 36.1}, "mean_speed_1e5_m_s": 5.21, "ballistic_conductance_1e15_S_m2": {"(001)": 0.265, "(100)": 0.158, "(110)": 0.15, "(101)": 0.219, "(111)": 0.196}}, "r²SCAN with spin–orbit coupling": {"rho_lambda_1e-16_ohm_m2": {"along a": 43.0, "along c": 22.8, "mean": 33.2}, "mean_speed_1e5_m_s": 4.49, "ballistic_conductance_1e15_S_m2": {"(001)": 0.269, "(100)": 0.192, "(110)": 0.177, "(101)": 0.231, "(111)": 0.217}}}, "at_0_K": {"Hall_coefficient_1e-10_m3_C": {"r²SCAN": {"equal_mean_free_paths": {"field along a": -6.2, "field along c": 4.11, "mean": -2.76}, "equal_relaxation_times": {"field along a": 1.65, "field along c": 8.0, "mean": 3.77}}}, "largest_change_of_a_component_with_finer_meshes_and_sheets_in_r²SCAN": {"equal_mean_free_paths": {"1e-10_m3_C": 0.024, "percent_of_the_largest_component": 0.4}, "equal_relaxation_times": {"1e-10_m3_C": 0.021, "percent_of_the_largest_component": 0.3}}}, "copper_calculated_likewise": {"Hall_coefficient_at_295_K_1e-10_m3_C": {"with_the_phonons'_scattering": {"r²SCAN": -0.399, "PBEsol": -0.389, "RPBE": -0.477}, "equal_mean_free_paths": {"r²SCAN": -0.357, "PBEsol": -0.358, "LAK": -0.35, "HSE06": -0.375}, "equal_relaxation_times": {"r²SCAN": -0.452, "PBEsol": -0.453, "LAK": -0.444, "HSE06": -0.472}}, "transverse_magnetoresistance_at_100_T_nm_percent": {"r²SCAN": 0.027, "PBEsol": 0.027, "LAK": 0.027, "HSE06": 0.028}}, "structure_in_r²SCAN": {"conventional_cell": {"lengths_A": [6.177, 6.177, 8.6627], "angles_deg": [90.0, 90.0, 90.0]}, "primitive_vectors_A": [[-3.0885, 3.0885, 4.3313], [3.0885, -3.0885, 4.3313], [3.0885, 3.0885, -4.3313]], "fractional_sites": [["Rb", 0.25, 0.25, 0.0], ["Rb", 0.75, 0.75, 0.0], ["Ag", 0.5, 0.0, 0.5], ["Ag", 0.0, 0.5, 0.5], ["F", 0.75, 0.25, 0.5], ["F", 0.25, 0.75, 0.5], ["F", 0.7419, 0.2419, 0.9838], ["F", 0.2581, 0.7581, 0.0162], ["F", 0.2419, 0.2581, 0.5], ["F", 0.7581, 0.7419, 0.5]]}, "notes_on_the_results": {"doubts": ["In HSE06 the program warned of a possible lower state, with a gap or unpaired spins, though true metals can get that warning too. None was searched for.", "The mean Hall coefficient's sign depends on the scattering: r²SCAN's for equal paths is the opposite of that for equal times, and so may be wrong.", "In r²SCAN its bands' parts of the mean Hall coefficient for equal paths nearly cancel, so unequal scattering could change even its sign."]}, "run_times": ["r²SCAN relaxation of the crystal, with a search for lower electronic states, in our DFT code (10 atoms): 426 s on 32 vCPUs (AMD EPYC).", "r²SCAN Fermi sheets at 295 K, with their orbits in a magnetic field, in our DFT code (10 atoms): 211 s on 16 vCPUs (Intel Xeon).", "r²SCAN Fermi sheets at 0 K, with their orbits in a magnetic field, in our DFT code, 2 runs (10 atoms): 53 to 66 s each on 16 vCPUs (Intel Xeon).", "PBEsol Fermi sheets at 295 K, with their orbits in a magnetic field, in our DFT code (10 atoms): 79 s on 16 vCPUs (AMD EPYC).", "LAK Fermi sheets at 295 K, with their orbits in a magnetic field, in our DFT code (10 atoms): 403 s on 16 vCPUs (Intel Xeon).", "HSE06 Fermi sheets at 295 K, with their orbits in a magnetic field, in our DFT code (10 atoms): 713 s on 16 vCPUs (Intel Xeon).", "r²SCAN with spin–orbit coupling Fermi sheets at 295 K, with their orbits in a magnetic field, in our DFT code (10 atoms): 259 s on 16 vCPUs (AMD EPYC)."]}